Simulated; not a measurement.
{"material": "amorphous Hf₉₃Zr₇ oxide", "family": "amorphous high-κ oxides", "design": {"base": "Hf", "second": "Zr", "second_percent": 7, "third": null, "third_percent": 0, "fourth": null, "fourth_percent": 0, "nitrogen": 0}, "nominal_atomic_percent": {"Hf": 31.0, "O": 66.67, "Zr": 2.33}, "method": "The learned potential PET-MAD-S 1.6 cooled 6 melts of about 100 atoms (starting temperature 4200 to 4500 K) at 93 to 290 K/ps, with its pressure corrected to DFT's, to 45% of their starting temperature, and then to 300 K in a few ps. r²SCAN+rVV10 then relaxed each glass's atoms and volume at 0 K. Springs kept the hot anions from pairing. So fast a quench leaves more disorder than a real glass has, and the composition may really crystallise or unmix. VASP then calculated the cells in r²SCAN+rVV10 at one k-point, without spin. A learned potential proposes how the ions follow a strain or a field, and directions in which it slides are pinned. That can leave one cell's modulus a fifth too high. The moduli are Voigt's averages, an upper bound. Neighbours are counted within 1.32 times the cation's usual distance to its three nearest anions, and their means are over the cations. The mean bond length averages each kind of bond's median. The formation energy is from the elements' crystals and molecules, with no correction. The electrons' responses are plain r²SCAN's. The spectrum is of independent electrons on a finer mesh, with the empty bands raised by HSE06's shift. Tauc's line is fitted where α is 30,000 to 200,000 per cm, and no gap is given where it ends well below the cells' lowest transitions. The index is at 633 nm, from ε∞ in a finite field, with that spectrum's dispersion.", "check_against_measurements": {"summary": "Against measurements on dense films and bulk glasses of oxides and oxynitrides, this method's mean error, and its root-mean-square error in a change, were: density 1% low and 5% (45 cases); Young's modulus 18% low and 21% (29 cases); index 1% high and 3% (34 cases); dielectric constant κ 3% low and 37% (76 cases); Tauc gap 13% low and 23% (31 cases, and 1 with no value). Over amorphous materials of all sorts, they were 1% high and 2% for 50 bond lengths, and 1% high and 13% for 53 coordination numbers. No formation energy or thermal conductivity was compared.", "properties": {"density": {"bar": "met", "least_change_taken_as_resolved": "12%"}, "Young's modulus": {"bar": "missed, with an error in a change of 21% (23% among films), against a bar of 11% and 64% for predicting no change", "least_change_taken_as_resolved": "26%"}, "refractive index": {"bar": "missed, with an error in a change of 4.1% among films, against a bar of 3.5% and 19% for predicting no change", "least_change_taken_as_resolved": "7%"}, "dielectric constant κ": {"bar": "missed, with an error in a change of 37% (45% among films), against a bar of 15% and 90% for predicting no change", "least_change_taken_as_resolved": "57%"}, "Tauc gap": {"bar": "missed, with an error in a change of 23%, against a bar of 9% and 39% for predicting no change", "least_change_taken_as_resolved": "26%"}, "mean bond length": {"bar": "missed, with an error in a change of 2.7% among films, against a bar of 2% and 22% for predicting no change", "least_change_taken_as_resolved": "4%"}, "mean coordination number": {"bar": "missed, with an error in a change of 13% (15% among films), against a bar of 10% and 69% for predicting no change", "least_change_taken_as_resolved": "17%"}}}, "density_g_per_cm3": {"mean": 9.265, "standard_error": 0.086, "cells": 6}, "youngs_modulus_gpa": {"mean": 149.279, "standard_error": 2.357, "cells": 6}, "refractive_index": {"mean": 2.104, "standard_error": 0.008, "cells": 4}, "static_dielectric_constant": {"mean": 19.872, "standard_error": 0.341, "cells": 4}, "tauc_gap_ev": {"mean": 5.385, "standard_error": 0.049, "cells": 4}, "mean_coordination": {"mean": 6.54, "standard_error": 0.067, "cells": 6}, "mean_bond_length_angstrom": {"mean": 2.111, "standard_error": 0.003, "cells": 6}, "formation_energy_ev_per_atom": {"mean": -3.724, "standard_error": 0.006, "cells": 6}, "neighbours": {"Hf": {"O": {"number": 6.543, "median_distance_angstrom": 2.11}}, "O": {"Hf": {"number": 3.042, "median_distance_angstrom": 2.11}, "Zr": {"number": 0.228, "median_distance_angstrom": 2.132}}, "Zr": {"O": {"number": 6.5, "median_distance_angstrom": 2.132}}}, "spectrum": {"note": "Near and below the gap it includes the defect states that so fast a quench leaves.", "photon_energy_ev": [4.4, 4.9, 5.4, 5.9, 6.4, 6.9, 7.4, 7.9, 8.4], "epsilon_2": [0.0, 0.0, 0.046, 0.352, 1.223, 2.57, 4.066, 5.191, 5.65]}, "notes_on_the_results": {"remarks": ["1 of the 6 melts showed Bragg peaks at first, and ended amorphous only when cooled again, faster.", "HSE06's highest filled and lowest empty levels at Γ, which may be a defect's, lie 5.12, 5.25, 5.24, 5.46 eV apart in the cells. It puts the six levels on each side of the gap 1.12 eV further apart, on average, than r²SCAN does.", "Tauc's line is fitted to the cells' mean r²SCAN spectrum of independent electrons, raised by that much, where α is 30,000 to 200,000 cm⁻¹. α first reaches 10,000 cm⁻¹ at 5.55 eV and 100,000 cm⁻¹ at 6.25 eV.", "The cells' own indices are 2.109, 2.088, 2.097, 2.124, and those cells' mean density is 9.258 g/cm³."]}, "run_times": ["melt and quench on the learned potential PET-MAD-S 1.6, 6 runs (99 to 102 atoms): 4,427 to 6,131 s each on 4 vCPUs (AMD EPYC).", "r²SCAN+rVV10 relaxation in VASP, 6 runs (99 to 102 atoms): 251 to 1,139 s each on 16 vCPUs (AMD EPYC, Intel Xeon).", "r²SCAN response to a field in VASP, 4 runs (99 to 102 atoms): 1,539 to 1,996 s each on 16 vCPUs (AMD EPYC, Intel Xeon).", "r²SCAN+rVV10 force constants in VASP, 4 runs (99 to 102 atoms): 534 to 603 s each on 16 vCPUs (AMD EPYC, Intel Xeon).", "r²SCAN+rVV10 elastic constants in VASP, 6 runs (99 to 102 atoms): 820 to 1,295 s each on 16 vCPUs (AMD EPYC, Intel Xeon).", "HSE06 levels in VASP, 4 runs (99 to 102 atoms): 173 to 233 s each on 16 vCPUs (AMD EPYC, Intel Xeon).", "r²SCAN optical spectrum in VASP, 4 runs (99 to 102 atoms): 512 to 530 s each on 16 vCPUs (AMD EPYC, Intel Xeon)."]}